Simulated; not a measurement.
{"formula": "CrAs", "space_group": "Pnma", "property": "relaxed structure and ground state", "method": {"name": "PBE", "program": "dft", "in_general": "The crystal is relaxed with density functional theory in a plane-wave PAW code, using PBE, a GGA functional, with spin. DFT starts from a learned potential's guess (PET-MAD or PET-OMat) where that lies near the starting structure, and from the starting structure too where the guess goes far. A few collinear magnetic orders are tried wherever a moment survives, and the relaxation keeps the starting symmetry unless such an order lowers it. All this is at 0 K, for perfectly ordered crystals, without zero-point energy, spin–orbit coupling, a Hubbard U or long-range dispersion forces."}, "caution": "Some of these results are doubtful; see the notes after them.", "structure": {"cell": {"a": 5.542, "b": 3.638, "c": 6.145}, "sites": [["Cr", "4c", 0.011, 0.25, 0.2006], ["As", "4c", 0.1964, 0.25, 0.5824]], "relaxed_in": "PBE", "starting_structure": "a measured one from the Crystallography Open Database", "before_relaxation": {"space_group": "Pnma", "cell": {"a": 5.741, "b": 3.486, "c": 6.222}, "sites": [["Cr", "4c", 0.01, 0.25, 0.19], ["As", "4c", 0.2, 0.25, 0.58]]}}, "values": {"volume_Å3_per_atom": 15.49, "density_g_per_cm3": 6.8, "formation_energy_eV_per_atom": -0.205, "band_gap_eV": 0.0, "magnetic_order": "antiferromagnetic", "net_spin_moment_μB_per_formula_unit": 0.0, "largest_atomic_spin_moment_μB": 2.14}, "measured": ["Measured at an unlisted temperature: a = 5.741 Å, b = 3.486 Å and c = 6.222 Å (Wyckoff, Crystal Structures, volume 1, 1963; COD 9008929). The relaxed volume is 0.5% smaller. In the measured cell, the relaxed fractional coordinates put every atom within 0.07 Å of its measured place."], "notes_on_the_results": {"notes": ["Relaxed CrAs: space group Pnma, 8 atoms in the primitive cell, 15.49 Å³ per atom, 6.80 g/cm³", "Neighbours: Cr has 6 As at 2.46 to 2.56 Å and 4 Cr (2 at 2.84 and 2 at 3.07 Å) [CrAs₆ octahedron, angles 73 to 104°]. As has 6 Cr at 2.46 to 2.56 Å.", "Formation energy: −0.205 eV per atom, from antiferromagnetic bcc Cr (space group Im-3m) and grey As (space group R-3m).", "Magnetism: antiferromagnetic, with no net moment. Spins are opposed in all of the Cr–Cr pairs at 2.84 Å and in all at 3.07 Å. The spins form alternating (101) layers, 1.6 to 2.5 Å apart. The moments within atomic spheres, whose radii are about 0.4 of each atom's shortest bond and so grow with it, are Cr ±2.14 μB.", "This is the lowest state found from 15 collinear starts. On the structure relaxed from parallel spins, rougher runs with fewer k-points give the states these energies in meV per Cr, by the share of Cr–Cr pairs that are opposed: half at 2.86 Å, all at 3.27 Å and all at 5.67 Å, −26; half at 2.86 Å, all at 3.27 Å and none at 5.67 Å, −23; this order (all at 2.86 Å, all at 3.27 Å and none at 5.67 Å), −2.4; parallel, 0. With each relaxed and with the full k-points, this state lies 50 meV per Cr below parallel spins. The order that is lowest in the list ends 5.4 meV per Cr above this one. The list leaves out further states, from +35 up.", "By our own fit to the orders' energies, the couplings compete. So a non-collinear order, which this search leaves out, may be lower.", "This order ends lower than in the list, after a relaxation that strains the crystal by up to 2.2% and shifts atoms by up to 0.12 Å.", "Band gap (PBE): none, so it is a metal. The density of states at the Fermi level, averaged over about 0.1 eV, is 0.42 per eV per atom."], "on_the_method": {"caveats": ["By our own fit to the orders' energies, the couplings compete. So a non-collinear order, which this search leaves out, may be lower."]}}, "run_times": {"this_calculation": ["PBE single point, 15 runs: from 7 s (8 atoms, 90 k-points, spin-polarised) to 56 s (8 atoms, 672 k-points, spin-polarised) on 4 vCPUs, summing to 6.6 min.", "PBE single point, 10 runs (16 atoms, spin-polarised): from 6 s (120 k-points, light settings) to 32 s (360 k-points) on 16 vCPUs, summing to 2.6 min.", "PBE relaxation, 4 runs (spin-polarised): from 9 s (8 atoms, 320 k-points, 7 steps) to 29 s (16 atoms, 160 k-points, 6 steps) on 16 vCPUs, summing to 74 s.", "PBE single point with band energies (8 atoms, 720 k-points, bands at 305 k-points, spin-polarised): 37 s on 16 vCPUs (AMD EPYC).", "Together these used 97 vCPU-minutes."]}}